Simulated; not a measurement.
{"material": "amorphous SiO₂/largely crystalline HfO₂ with an oxide layer of 75% Sr and 25% Li", "family": "dipole layers between amorphous silica and largely crystalline hafnia", "design": {"dopant": "Sr", "codopant": "Li", "share": 25}, "added_cations_1e14_per_cm2": {"Li": 1.81, "Sr": 5.44}, "method": "Learned potentials made this structure. NEP89 quenched the two films, and PET-MAD relaxed them, and then, with every mass set to 25 u, melted the middle of the stack at 5000 K, held it at 3200 K for 4.5 ps, cooled it to 1400 K in 9 ps and then to 100 K, and relaxed it. r²SCAN at 500 eV (PAW, Γ point, dipole correction) then relaxed it for up to 12 steps, towards 0.12 eV/Å. Atoms tagged 0 stayed where the potentials put them, and those tagged 2 moved as one body. The undoped stacks' and crystalline oxides' values were calculated beforehand in the DFT code, with the same PAW files. A threshold shift is the vacuum step of a blank, which is the same stack with a layer of HfO₂, less this stack's.", "check_against_measurements": "This method missed its check: for six elements, differences between mean shifts were 0.32 V off, where 0.25 was allowed and predicting no change gives 0.44. That supports a large change's direction, and not its size. The other quantities are unchecked. No measured shift was compared for Li. Measured with Sr alone, in other stacks: the most negative of five caps of unknown dose (Kirsch et al., Applied Physics Letters, 2008), whose shifts were 0.25 to 0.6 V in size (Sivasubramani et al., VLSI Symposium 2007).", "limits": "There is no silicon channel, gate metal or fixed charge, and the layer was put at the interface by hand. The potentials have no explicit long-range electrostatics. PET-MAD's energies favour large dipoles more than r²SCAN's do, so it probably exaggerates differences between layers. The slab's free faces can set its gap. The melt's height is fixed by an assumed volume for each oxide, which the added thickness mostly repeats.", "note": "This is one small glass. Its step scatters from glass to glass by 0.6 to 1.2 V, depending on the layer, so only the mean of many is a prediction. A state's shares are as the DFT code divides it among the atoms, and another division would give other shares.", "zero_of_the_shifts": "The blank only adds HfO₂ to HfO₂, which should shift nothing, yet its vacuum step lies 0.26 ± 0.05 V from that of the stack with no layer, for an unknown cause. So the zero of these shifts is unsure by about that much, and those from the blank were mostly more negative than the measured ones.", "threshold_shift_of_all_cells_V": {"mean": -1.219, "standard_error": 0.075, "cells": 128, "mean_from_the_stack_with_no_layer": -0.954}, "r2SCAN": {"vacuum_step_hafnia_less_silica_eV": 1.088, "slab_gap_eV": 3.354, "highest_filled_state_shares": {"Si": 0.0, "O": 0.95, "Hf": 0.04, "Sr": 0.0, "Li": 0.0}, "lowest_empty_state_shares": {"Si": 0.22, "O": 0.71, "Hf": 0.0, "Sr": 0.02, "Li": 0.04}, "threshold_shift_V": -3.18, "largest_force_left_eV_per_angstrom": 0.052, "dopants": {"Li": {"effective_coordination_number": 2.99, "oxygen_bond_angstrom": 1.95, "share_of_its_oxygens_on_Si": 1.0, "share_of_its_oxygens_on_Hf": 0.17}, "Sr": {"effective_coordination_number": 5.02, "oxygen_bond_angstrom": 2.484, "share_of_its_oxygens_on_Si": 0.38, "share_of_its_oxygens_on_Hf": 0.73}}, "Si_O_Si_bridges": 43, "oxygens_on_one_Si": 10, "O_O_bonds": 0}, "structure_from_the_learned_potentials": {"cell_angstrom": [10.5, 10.5, 29.0], "elements": "Si O Si Si Si O O O O Si O O Si O O O O O Si O O Si O O Si Si O Si O Si O O O O Si O O Si O Si O O O Si Si O Si Si Si O Si O O O Si O O O O O O O O Si O O O O O Si O O O Hf Hf Hf Hf Hf Hf O Hf O Hf O O O O O Hf Hf O O O O Hf O O O Hf O O O O O Hf O O O O Hf Hf Hf Hf O O O O O O O O Hf O Hf O O O Hf O O O O Hf O O O O Hf O Hf O O Hf O Sr Sr Sr O Sr Li Sr Li Sr O O O O O O", "tags": "111101100011101111100011001001100010010001111001001111000110010000110111121221211111212122211222211112121211212212112211112112211122112222221222111111111111111", "positions_angstrom": [[9.839, 7.692, 14.61], [7.734, 1.426, 12.906], [8.841, 8.743, 11.996], [2.132, 7.1, 9.651], [8.864, 7.868, 6.501], [2.737, 9.958, 12.713], [1.34, 5.877, 10.19], [5.533, 2.681, 6.839], [7.373, 4.471, 6.199], [2.384, 2.802, 9.054], [4.649, 8.179, 12.115], [9.319, 3.96, 10.424], [5.539, 4.886, 11.923], [10.433, 10.126, 8.73], [4.251, 9.92, 10.331], [9.05, 1.432, 9.92], [8.962, 8.188, 10.47], [3.442, 1.88, 9.886], [7.882, 7.47, 9.519], [9.747, 3.645, 5.55], [7.304, 3.575, 8.643], [9.928, 2.061, 5.93], [9.628, 7.683, 12.928], [10.188, 2.245, 12.118], [4.35, 5.27, 8.959], [6.373, 3.944, 7.349], [2.385, 8.288, 10.716], [0.784, 9.171, 7.718], [3.167, 4.187, 8.84], [2.92, 5.433, 13.667], [1.806, 4.213, 13.764], [6.188, 0.344, 5.82], [8.029, 0.079, 7.665], [1.421, 7.861, 8.403], [10.069, 2.529, 10.549], [2.064, 2.247, 7.591], [4.922, 0.519, 8.173], [6.235, 1.935, 12.349], [10.311, 8.581, 6.58], [8.949, 4.845, 6.332], [3.718, 6.763, 9.038], [10.244, 6.106, 14.802], [9.462, 10.196, 12.057], [8.505, 4.539, 9.165], [4.707, 0.884, 9.803], [1.906, 10.106, 7.034], [2.13, 1.106, 6.458], [9.34, 1.071, 12.933], [5.07, 1.144, 6.673], [5.334, 5.141, 7.69], [6.134, 7.769, 11.745], [7.252, 8.735, 12.412], [5.922, 1.392, 10.759], [7.903, 5.892, 9.761], [7.746, 10.481, 6.06], [3.649, 1.097, 5.874], [9.071, 6.394, 5.826], [5.077, 4.968, 10.375], [6.416, 6.244, 12.216], [9.815, 1.931, 7.559], [0.899, 1.515, 5.459], [5.075, 1.577, 13.359], [9.45, 4.824, 7.888], [9.256, 0.728, 8.498], [8.181, 7.773, 7.986], [7.981, 8.925, 5.62], [4.33, 4.879, 13.011], [6.443, 3.578, 12.158], [8.751, 1.072, 5.342], [3.437, 9.157, 11.566], [6.39, 7.912, 10.078], [1.03, 2.735, 9.925], [6.719, 8.657, 17.784], [7.042, 9.103, 23.228], [3.555, 10.112, 19.575], [8.792, 6.519, 22.129], [5.289, 1.267, 22.127], [3.563, 4.813, 19.501], [5.29, 6.516, 22.13], [0.047, 1.23, 18.027], [7.087, 4.991, 19.508], [6.665, 2.845, 17.016], [8.426, 1.87, 17.94], [5.305, 6.248, 20.05], [1.788, 10.398, 23.598], [5.23, 0.984, 20.056], [0.045, 5.11, 21.65], [3.627, 6.155, 17.965], [0.041, 9.105, 23.229], [1.79, 6.517, 22.134], [0.037, 10.359, 21.645], [1.966, 6.272, 19.954], [2.1, 3.52, 19.405], [3.538, 10.354, 21.643], [0.041, 3.853, 23.231], [7.042, 2.38, 21.839], [1.788, 2.704, 23.654], [8.886, 9.034, 19.51], [0.174, 10.488, 16.085], [1.858, 0.962, 19.864], [8.442, 3.682, 18.817], [8.792, 7.954, 23.656], [8.784, 0.645, 16.344], [5.29, 10.395, 23.6], [5.232, 7.489, 18.448], [0.042, 7.636, 21.839], [0.693, 6.33, 17.392], [6.575, 5.957, 17.782], [8.788, 10.396, 23.604], [5.259, 2.15, 18.314], [8.792, 1.268, 22.129], [3.541, 9.103, 23.227], [0.079, 10.192, 19.482], [1.79, 7.957, 23.657], [5.284, 8.905, 19.923], [3.599, 8.685, 17.975], [7.042, 10.353, 21.643], [3.54, 7.629, 21.842], [0.892, 3.581, 16.849], [8.622, 6.204, 19.953], [3.789, 3.338, 17.448], [7.078, 9.895, 19.588], [0.04, 2.387, 21.836], [1.23, 5.174, 15.865], [6.785, 0.674, 18.078], [7.041, 7.63, 21.84], [8.787, 5.145, 23.6], [2.037, 2.126, 17.887], [8.694, 1.034, 19.87], [1.771, 8.954, 19.862], [5.29, 2.703, 23.653], [3.537, 5.102, 21.647], [1.953, 7.583, 18.396], [5.362, 3.72, 19.583], [7.038, 5.104, 21.645], [3.54, 2.38, 21.84], [5.288, 5.145, 23.603], [3.539, 3.852, 23.231], [8.792, 2.704, 23.656], [1.788, 1.269, 22.125], [3.7, 0.858, 17.983], [5.291, 7.954, 23.654], [7.041, 3.851, 23.228], [1.79, 5.146, 23.61], [8.803, 7.41, 17.726], [5.292, 4.661, 16.127], [0.055, 4.679, 19.318], [0.553, 8.727, 14.92], [2.55, 1.628, 13.788], [4.745, 8.463, 9.09], [6.876, 10.013, 15.759], [1.9, 8.466, 13.628], [0.232, 5.499, 12.208], [8.522, 8.19, 15.357], [0.457, 9.102, 17.684], [3.163, 5.663, 15.28], [2.239, 6.704, 13.019], [1.827, 1.042, 16.032], [10.228, 0.89, 14.223]]}, "structure_after_r2SCAN": {"cell_angstrom": [10.5, 10.5, 29.0], "elements": "Si O Si Si Si O O O O Si O O Si O O O O O Si O O Si O O Si Si O Si O Si O O O O Si O O Si O Si O O O Si Si O Si Si Si O Si O O O Si O O O O O O O O Si O O O O O Si O O O Hf Hf Hf Hf Hf Hf O Hf O Hf O O O O O Hf Hf O O O O Hf O O O Hf O O O O O Hf O O O O Hf Hf Hf Hf O O O O O O O O Hf O Hf O O O Hf O O O O Hf O O O O Hf O Hf O O Hf O Sr Sr Sr O Sr Li Sr Li Sr O O O O O O", "tags": "111101100011101111100011001001100010010001111001001111000110010000110111121221211111212122211222211112121211212212112211112112211122112222221222111111111111111", "positions_angstrom": [[9.811, 7.511, 14.598], [7.764, 1.401, 12.799], [8.883, 8.687, 12.003], [2.135, 7.104, 9.658], [8.864, 7.868, 6.501], [2.769, 9.926, 12.773], [1.34, 5.87, 10.166], [5.533, 2.681, 6.839], [7.373, 4.471, 6.199], [2.384, 2.802, 9.054], [4.688, 8.185, 12.113], [9.328, 3.941, 10.424], [5.58, 4.867, 11.9], [10.433, 10.126, 8.73], [4.246, 9.93, 10.35], [9.043, 1.428, 9.914], [8.988, 8.157, 10.462], [3.443, 1.877, 9.873], [7.894, 7.459, 9.522], [9.747, 3.645, 5.55], [7.304, 3.575, 8.643], [9.928, 2.061, 5.93], [9.619, 7.576, 12.909], [10.213, 2.19, 12.12], [4.35, 5.27, 8.959], [6.373, 3.944, 7.349], [2.41, 8.288, 10.72], [0.784, 9.171, 7.718], [3.167, 4.187, 8.84], [2.981, 5.384, 13.67], [1.884, 4.15, 13.706], [6.188, 0.344, 5.82], [8.029, 0.079, 7.665], [1.421, 7.861, 8.403], [10.074, 2.505, 10.566], [2.064, 2.247, 7.591], [4.922, 0.519, 8.173], [6.285, 1.926, 12.266], [10.311, 8.581, 6.58], [8.949, 4.845, 6.332], [3.718, 6.763, 9.038], [10.27, 5.941, 14.745], [9.512, 10.136, 12.064], [8.512, 4.527, 9.173], [4.708, 0.88, 9.8], [1.906, 10.106, 7.034], [2.13, 1.106, 6.458], [9.355, 1.018, 12.938], [5.07, 1.144, 6.673], [5.334, 5.141, 7.69], [6.165, 7.762, 11.737], [7.29, 8.716, 12.404], [5.966, 1.4, 10.672], [7.89, 5.879, 9.738], [7.746, 10.481, 6.06], [3.649, 1.097, 5.874], [9.071, 6.394, 5.826], [5.092, 4.962, 10.357], [6.448, 6.232, 12.175], [9.815, 1.931, 7.559], [0.899, 1.515, 5.459], [5.1, 1.562, 13.232], [9.45, 4.824, 7.888], [9.256, 0.728, 8.498], [8.181, 7.773, 7.986], [7.981, 8.925, 5.62], [4.393, 4.845, 12.997], [6.506, 3.566, 12.078], [8.751, 1.072, 5.342], [3.45, 9.151, 11.599], [6.406, 7.921, 10.067], [1.024, 2.729, 9.914], [6.712, 8.466, 17.83], [7.016, 8.906, 23.268], [3.524, 9.92, 19.635], [8.766, 6.322, 22.169], [5.264, 1.07, 22.167], [3.557, 4.721, 19.616], [5.264, 6.32, 22.17], [0.043, 1.058, 17.988], [7.093, 4.791, 19.54], [6.705, 2.624, 16.983], [8.391, 1.675, 17.938], [5.297, 6.049, 20.095], [1.763, 10.201, 23.638], [5.192, 0.83, 20.062], [0.019, 4.914, 21.69], [3.649, 5.926, 17.99], [0.016, 8.909, 23.269], [1.764, 6.32, 22.174], [0.012, 10.163, 21.685], [1.924, 6.08, 19.984], [2.255, 3.355, 19.153], [3.513, 10.158, 21.683], [0.015, 3.657, 23.271], [7.016, 2.184, 21.879], [1.763, 2.507, 23.694], [8.866, 8.861, 19.556], [0.119, 10.283, 16.092], [1.813, 0.788, 19.91], [8.434, 3.479, 18.838], [8.766, 7.758, 23.696], [8.723, 0.378, 16.378], [5.264, 10.199, 23.64], [5.231, 7.305, 18.5], [0.016, 7.439, 21.879], [0.692, 6.103, 17.405], [6.608, 5.79, 17.843], [8.763, 10.2, 23.644], [5.217, 1.919, 18.21], [8.766, 1.071, 22.168], [3.515, 8.907, 23.267], [0.062, 10.038, 19.51], [1.765, 7.76, 23.697], [5.269, 8.718, 19.966], [3.575, 8.463, 18.035], [7.017, 10.157, 21.683], [3.514, 7.433, 21.882], [0.943, 3.348, 16.658], [8.627, 5.986, 19.972], [3.821, 2.805, 16.921], [7.059, 9.721, 19.635], [0.014, 2.191, 21.876], [1.258, 5.021, 15.848], [6.75, 0.479, 18.099], [7.016, 7.433, 21.88], [8.762, 4.949, 23.64], [2.064, 1.884, 17.74], [8.683, 0.853, 19.879], [1.725, 8.765, 19.889], [5.265, 2.507, 23.693], [3.511, 4.906, 21.687], [1.911, 7.411, 18.428], [5.281, 3.577, 19.344], [7.012, 4.907, 21.685], [3.514, 2.184, 21.88], [5.263, 4.948, 23.643], [3.514, 3.655, 23.27], [8.766, 2.508, 23.696], [1.762, 1.072, 22.165], [3.655, 0.588, 18.016], [5.265, 7.758, 23.694], [7.015, 3.655, 23.268], [1.765, 4.95, 23.65], [8.808, 7.227, 17.789], [5.31, 4.499, 16.204], [0.077, 4.397, 19.382], [0.505, 8.564, 14.91], [2.706, 1.623, 13.968], [4.745, 8.457, 9.129], [6.821, 9.76, 15.828], [1.944, 8.401, 13.701], [0.306, 5.419, 12.229], [8.474, 7.942, 15.345], [0.424, 8.905, 17.702], [3.196, 5.586, 15.284], [2.313, 6.658, 13.006], [1.824, 0.724, 15.99], [10.142, 0.831, 14.278]]}, "run_times": ["melt and quench of 2 cells with the learned potential PET-MAD, 64 runs (159 atoms): 2,457 to 6,247 s each on 4 vCPUs (AMD EPYC, Intel Xeon).", "r²SCAN relaxation, 128 runs (159 atoms): 148 to 805 s each on 16 vCPUs (AMD EPYC, Intel Xeon).", "HSE06 single point, 4 runs (159 atoms): 485 to 818 s each on 16 vCPUs (AMD EPYC, Intel Xeon)."]}